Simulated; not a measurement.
{"formula": "PdGe2", "space_group": "Pnnm", "property": "relaxed structure and formation energy", "method": {"name": "r²SCAN", "program": "dft", "known_error": "On alloys and other crystals with few anions or none in our tests, it missed measured formation enthalpies by 0.05 eV per atom and volumes by 1.5% on average. Its competing phases and elements may have used any of our builds. Put on one zero, their energies agreed within 0.13 meV per atom in nine of ten, but about one magnetic run in fifty ended in another state."}, "notes": ["A learned potential took the relaxation's first steps, and DFT finished it. No distortion of lower symmetry was looked for, except any that an order of spins or orbitals brings, so the crystal may be unstable against one.", "The hull is built from a list of measured and predicted phases of these elements, in the same method. Most of those were relaxed by a learned potential and then loosely by DFT, which in a few left the potential's cell as it was.", "In our tests the cohesive energies of 22 transition metals missed by 0.4 eV per atom on average, and a compound carries its elements' errors in proportion.", "The states at the Fermi level are averaged over about 0.1 eV.", "The formation energy is relative to fcc Pd (ferromagnetic in r²SCAN, unlike the real metal; the moments lower that metal by about 10 meV per Pd atom) and diamond Ge."], "values": {"formation_energy_eV_per_atom": -0.176, "energy_above_hull_meV_per_atom": 103, "cohesive_energy_eV_per_atom": 4.13, "band_gap_eV": 0.0, "states_at_fermi_level_per_eV_per_atom": 0.34, "unenhanced_sommerfeld_coefficient_mJ_per_K2_per_mol_of_atoms": 0.81, "density_g_per_cm3": 7.92, "volume_Å3_per_atom": 17.59, "magnetic_order": "none", "dimensions_of_bonding": 3, "is_polar": false, "nearest_neighbours_Å": {"Ge–Ge": 2.51, "Pd–Ge": 2.53}, "neighbours": {"Pd": "6 Ge (2 at 2.53 and 4 at 2.54 Å) and 2 Pd at 2.90 Å", "Ge": "3 Ge (1 at 2.51 and 2 at 2.90 Å) and 3 Pd (1 at 2.53 and 2 at 2.54 Å)"}, "lowest_mixture_of_other_formulas": [{"formula": "PdGe", "space_group": "Pnma", "share_of_atoms": 0.667, "formation_energy_eV_per_atom": -0.418, "structure_is_from": "the Materials Project"}, {"formula": "Ge", "share_of_atoms": 0.333}], "energy_above_that_mixture_meV_per_atom": 103}, "structure": {"cell": {"a": 5.915, "b": 6.146, "c": 2.903}, "sites": [["Pd", "2a", 0, 0, 0], ["Ge", "4g", 0.1705, 0.378, 0]], "relaxed_in": "r²SCAN", "before_relaxation": {"source": "a calculated one from the Alexandria database", "space_group": "Pnnm", "cell": {"a": 6.036, "b": 6.131, "c": 2.926}, "sites": [["Pd", "2a", 0, 0, 0], ["Ge", "4g", 0.1724, 0.3798, 0]]}}, "notes_on_the_results": {"notes": ["Another structure of this formula, one built by analogy in space group I4_1/acd, lies 34 meV per atom above the crystal.", "The relaxed crystal is itself among the listed phases, one built by analogy with a form of PtGe₂.", "No lower state came from starting with parallel spins."]}, "run_times": {"relaxation_and_ground_state": ["The learned potential PET-MAD, first guess at the structure, which DFT may not use (6 atoms): 12 s on 4 vCPUs (Intel Xeon).", "r²SCAN single point, 5 runs (6 atoms): from 5 s (300 k-points, light settings) to 22 s (882 k-points) on 4 vCPUs (Intel Xeon 6975P-C), summing to 54 s.", "r²SCAN relaxation, 2 runs (6 atoms): 13 s (360 k-points, 7 steps) and 15 s (882 k-points, 4 steps) on 4 vCPUs.", "r²SCAN single point with band energies (6 atoms, 400 k-points, bands at 354 k-points): 29 s on 4 vCPUs (Intel Xeon Platinum 8259CL).", "Together these used 8.2 vCPU-minutes."]}}